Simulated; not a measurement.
{"material": "amorphous Ta₁O₁.₅₂N₀.₆₅ on monolayer WS₂", "family": "amorphous insulators on monolayer channels", "design": {"channel": "WS2", "host": "Ta", "guest": null, "share": 0.1, "nitrogen": 0.3}, "what": "one periodic stack of amorphous Ta₁O₁.₅₂N₀.₆₅ and monolayer WS₂, with two interfaces", "formula": "Ta35W12H8N23O57S24", "method": "A stack is periodic, with one perfect trigonal prismatic sheet of 12 formula units between the two faces of a film of the insulator. The film was melted and quenched alone by the learned potential PET-MAD, with every mass set to 25 u, and four hydrogens on each face, which extra anions balance (two H₂O in an oxide). Restraints kept it within 21 Å, the anions apart, and each hydrogen on an anion near its face. That potential, with D3's dispersion, laid the sheet on the film and set the stack's height. Then r²SCAN+rVV10 relaxed its atoms for up to about eight steps at Γ, and r²SCAN at one other k-point lined up the sheet and the film's middle by the potentials at their atoms. The insulator's edges are medians over 6 cells of the glass alone, which PET-MAD quenched and r²SCAN relaxed. They are from PBE0 with 1/ε∞ of exact exchange, in one snapshot of PET-MAD's zero-point and 300 K vibrations. The sheet is cut from the 2H crystal, as r²SCAN+rVV10 relaxes that. Its edges are the free sheet's in HSE06, each moved as spin–orbit coupling moves r²SCAN's. The code is our DFT code, but for the crystal, the spin–orbit shifts and the glass's ε∞, which are VASP's.", "check_against_measurements": {"summary": "This method failed its check, against 20 barriers for holes by photoemission on MoS₂ and WS₂ of one or more layers. A change of insulator was 1.31 eV off (root mean square), where 0.5 was allowed and predicting no change gives 1.28. The values were 1.0 eV off, and the worst, one each of TiO₂ and ZnO, 2.5 eV. Three changes of channel on silica were 0.95 eV off, against 0.57. Six conduction edges by internal photoemission were from 0.4 eV too low to 1.4 eV too high. These figures are from before hydrogen was tethered to the anions in the melt. The channel's gap, which the barrier for electrons subtracts, is unchecked, as are the density, the permittivity and the bonds.", "properties": {}}, "caveats": ["The barriers rest on the dipoles of the film's faces, which the potential and the assumed amount of hydrogen set, and the standard errors leave that out. The potential feels no long-range field, and nothing keeps a film unpolarised. So a stack's barriers are for the film's middle, between faces whose own can differ by 2 eV. An insulator that is grown on a sheet may meet it quite differently, and its screening of the sheet's gap isn't included.", "A stack has a gap if r²SCAN gives it over 0.3 eV at its one k-point. The others are averaged in, and the mean is unsound if they are the majority.", "By our own rule, a cell is partly crystallised if its cations' strongest Bragg peak is over half a perfect crystal's. Glassy ones have 0.15 to 0.4 of it, and some lie between.", "The hybrid's gaps of these glasses can miss those of real films by about 2 eV either way. Silica's is 9.9 eV against a measured 8.9 (Afanas'ev and Stesmans, 2000).", "The quick quench leaves defects in some films, such as molecules of water, or silicon with under four anions."], "this_stack": {"electron_barrier_ev": 0.191, "hole_barrier_ev": 1.532, "r2scan_gap_at_one_k_point_ev": 1.875}, "mean_of_all_stacks": {"electron_barrier_ev": 0.352, "hole_barrier_ev": 1.37, "percent_with_a_gap": 93.75}, "partly_crystallised": false, "strongest_bragg_peak_of_the_cations": 0.27, "closest_pair_across_without_hydrogen": {"atoms": "S–O", "angstrom": 3.06}, "hydrogens_on_no_anion": 0, "oxygens_with_two_or_more_hydrogens": 0, "quench_ps": 13.8, "structure_from_learned_potential": {"lattice_angstrom": [[10.97, 0.0, 0.0], [-5.485, 9.5, 0.0], [0.0, 0.0, 25.405]], "sites_fractional": [["W", 0.1722, 0.6688, 0.059], ["S", 0.8381, 0.3349, 0.998], ["S", 0.8388, 0.3368, 0.1213], ["W", 0.3386, 0.0017, 0.0593], ["S", 0.005, 0.6682, 0.9972], ["S", 0.0056, 0.6702, 0.1197], ["W", 0.1721, 0.1688, 0.0593], ["S", 0.8381, 0.8358, 0.9973], ["S", 0.8389, 0.8348, 0.1195], ["W", 0.3382, 0.5019, 0.0596], ["S", 0.0053, 0.1687, 0.9979], ["S", 0.0054, 0.1685, 0.121], ["W", 0.5051, 0.8354, 0.0598], ["S", 0.1717, 0.5015, 0.9979], ["S", 0.1714, 0.5025, 0.1209], ["W", 0.5055, 0.3353, 0.0596], ["S", 0.1732, 0.0032, 0.9974], ["S", 0.1709, 0.0016, 0.1204], ["W", 0.6715, 0.6683, 0.0588], ["S", 0.3399, 0.3358, 0.9985], ["S", 0.3385, 0.335, 0.121], ["W", 0.8386, 0.0023, 0.0596], ["S", 0.5047, 0.6692, 0.9979], ["S", 0.5058, 0.6683, 0.1205], ["W", 0.6727, 0.1689, 0.0602], ["S", 0.3393, 0.8357, 0.9979], ["S", 0.3384, 0.8355, 0.1211], ["W", 0.8383, 0.5017, 0.0592], ["S", 0.5069, 0.1689, 0.9986], ["S", 0.5043, 0.1682, 0.121], ["W", 0.0057, 0.8358, 0.0583], ["S", 0.6719, 0.5016, 0.9978], ["S", 0.6712, 0.5024, 0.1203], ["W", 0.0047, 0.3352, 0.0596], ["S", 0.6717, 0.0021, 0.9988], ["S", 0.6723, 0.0016, 0.1216], ["N", 0.116, 0.0867, 0.6781], ["O", 0.8374, 0.5476, 0.2165], ["Ta", 0.6811, 0.5502, 0.8231], ["O", 0.3028, 0.9515, 0.5208], ["O", 0.2191, 0.0568, 0.4317], ["O", 0.808, 0.4029, 0.6827], ["N", 0.5137, 0.5522, 0.5019], ["O", 0.0382, 0.5252, 0.7439], ["Ta", 0.1865, 0.8056, 0.3295], ["O", 0.3469, 0.6645, 0.7708], ["O", 0.9047, 0.2104, 0.3848], ["O", 0.6257, 0.4337, 0.8767], ["O", 0.4803, 0.5156, 0.8003], ["O", 0.8001, 0.0077, 0.8846], ["Ta", 0.3262, 0.2341, 0.4063], ["N", 0.0599, 0.4046, 0.6511], ["N", 0.7711, 0.5723, 0.3113], ["O", 0.766, 0.2605, 0.7812], ["O", 0.252, 0.5447, 0.5518], ["O", 0.1711, 0.4134, 0.7933], ["O", 0.3189, 0.9823, 0.6659], ["Ta", 0.2697, 0.0841, 0.7132], ["Ta", 0.1505, 0.8911, 0.4759], ["O", 0.9395, 0.8408, 0.4339], ["Ta", 0.1367, 0.5715, 0.5986], ["O", 0.042, 0.9267, 0.5229], ["Ta", 0.6087, 0.2945, 0.6328], ["O", 0.7431, 0.3823, 0.498], ["Ta", 0.3546, 0.9478, 0.5941], ["O", 0.3682, 0.5932, 0.3984], ["O", 0.5288, 0.8715, 0.7159], ["Ta", 0.7399, 0.8968, 0.2824], ["Ta", 0.7451, 0.4026, 0.2701], ["O", 0.4813, 0.0436, 0.7844], ["Ta", 0.8748, 0.9219, 0.4881], ["O", 0.1056, 0.7348, 0.2511], ["Ta", 0.9445, 0.5045, 0.477], ["Ta", 0.5418, 0.7212, 0.7706], ["O", 0.2553, 0.8498, 0.4018], ["Ta", 0.6688, 0.4905, 0.4687], ["Ta", 0.5221, 0.1277, 0.3072], ["Ta", 0.8588, 0.9427, 0.8235], ["O", 0.1766, 0.7574, 0.6013], ["Ta", 0.6468, 0.0627, 0.7454], ["O", 0.8706, 0.7871, 0.6405], ["O", 0.8893, 0.3554, 0.2692], ["O", 0.7825, 0.8595, 0.5528], ["O", 0.6909, 0.7348, 0.8266], ["Ta", 0.7295, 0.6795, 0.5881], ["O", 0.752, 0.8175, 0.3467], ["O", 0.1823, 0.2634, 0.3727], ["Ta", 0.5207, 0.6811, 0.4486], ["N", 0.9764, 0.8826, 0.8537], ["O", 0.7601, 0.2553, 0.5967], ["O", 0.7844, 0.6372, 0.5225], ["Ta", 0.0608, 0.7997, 0.8161], ["N", 0.5706, 0.2431, 0.2479], ["O", 0.4185, 0.1553, 0.8823], ["O", 0.1752, 0.6337, 0.3473], ["O", 0.6479, 0.437, 0.7593], ["O", 0.237, 0.2697, 0.8866], ["N", 0.6443, 0.0364, 0.3099], ["N", 0.224, 0.8388, 0.8556], ["O", 0.8677, 0.8933, 0.7448], ["Ta", 0.1561, 0.2692, 0.644], ["N", 0.4599, 0.2722, 0.6829], ["O", 0.955, 0.1146, 0.4744], ["O", 0.4085, 0.1895, 0.3504], ["O", 0.6381, 0.6098, 0.4113], ["O", 0.1565, 0.9238, 0.758], ["O", 0.5471, 0.6487, 0.603], ["O", 0.6354, 0.149, 0.682], ["N", 0.3195, 0.2347, 0.7717], ["O", 0.6991, 0.2896, 0.339], ["O", 0.013, 0.1253, 0.8047], ["Ta", 0.906, 0.7121, 0.2608], ["O", 0.6663, 0.4791, 0.6088], ["O", 0.4795, 0.1556, 0.5885], ["N", 0.0124, 0.8057, 0.3316], ["Ta", 0.1971, 0.2682, 0.8146], ["N", 0.8841, 0.6045, 0.8068], ["Ta", 0.071, 0.275, 0.4292], ["N", 0.8313, 0.8244, 0.2394], ["Ta", 0.3261, 0.4264, 0.5302], ["N", 0.0745, 0.4537, 0.4425], ["N", 0.5542, 0.6341, 0.71], ["O", 0.7129, 0.8988, 0.6497], ["Ta", 0.2364, 0.659, 0.423], ["N", 0.0987, 0.693, 0.4736], ["O", 0.5278, 0.9438, 0.8873], ["Ta", 0.8568, 0.2444, 0.6525], ["O", 0.3464, 0.9483, 0.2954], ["O", 0.3941, 0.7491, 0.4712], ["Ta", 0.2068, 0.5234, 0.7259], ["O", 0.9837, 0.5008, 0.554], ["Ta", 0.5111, 0.773, 0.647], ["N", 0.2767, 0.3975, 0.7001], ["O", 0.6943, 0.8539, 0.454], ["O", 0.8359, 0.1153, 0.7136], ["O", 0.4983, 0.3304, 0.4435], ["O", 0.9467, 0.1385, 0.6252], ["Ta", 0.8283, 0.6978, 0.3751], ["N", 0.24, 0.3127, 0.4712], ["Ta", 0.4073, 0.9912, 0.8531], ["N", 0.8397, 0.5575, 0.4236], ["O", 0.3006, 0.6468, 0.6638], ["N", 0.9028, 0.0973, 0.2789], ["Ta", 0.8266, 0.1965, 0.3181], ["N", 0.4761, 0.8786, 0.5973], ["Ta", 0.4553, 0.4151, 0.7274], ["Ta", 0.8395, 0.4421, 0.7561], ["O", 0.6749, 0.9353, 0.7934], ["N", 0.2775, 0.3029, 0.5884], ["Ta", 0.8931, 0.9549, 0.676], ["N", 0.556, 0.8019, 0.2449], ["H", 0.1261, 0.6818, 0.2259], ["H", 0.5283, 0.7268, 0.217], ["H", 0.481, 0.8289, 0.2491], ["H", 0.9998, 0.1214, 0.2666], ["H", 0.8524, 0.0372, 0.9172], ["H", 0.4996, 0.2531, 0.8819], ["H", 0.2911, 0.2274, 0.8993], ["H", 0.629, 0.9728, 0.8878]]}, "structure_after_r2scan": {"lattice_angstrom": [[10.97, 0.0, 0.0], [-5.485, 9.5, 0.0], [0.0, 0.0, 25.405]], "sites_fractional": [["W", 0.2007, 0.7315, 0.0564], ["S", 0.8671, 0.3982, 0.9948], ["S", 0.8679, 0.398, 0.1182], ["W", 0.368, 0.0654, 0.0569], ["S", 0.0339, 0.7313, 0.9947], ["S", 0.0342, 0.7316, 0.1183], ["W", 0.2011, 0.2317, 0.0565], ["S", 0.8688, 0.8984, 0.9951], ["S", 0.8676, 0.8987, 0.1179], ["W", 0.3675, 0.5649, 0.0562], ["S", 0.0345, 0.2318, 0.9946], ["S", 0.0344, 0.2317, 0.1183], ["W", 0.5341, 0.8984, 0.0565], ["S", 0.2006, 0.565, 0.9944], ["S", 0.2009, 0.5649, 0.1182], ["W", 0.5347, 0.3989, 0.0565], ["S", 0.2015, 0.0647, 0.9951], ["S", 0.2011, 0.0652, 0.1186], ["W", 0.7009, 0.7316, 0.0563], ["S", 0.3682, 0.3985, 0.9946], ["S", 0.3677, 0.3985, 0.1182], ["W", 0.8677, 0.0655, 0.0565], ["S", 0.5345, 0.732, 0.9944], ["S", 0.534, 0.7311, 0.1177], ["W", 0.7011, 0.2317, 0.0568], ["S", 0.3669, 0.8989, 0.9949], ["S", 0.3675, 0.898, 0.1185], ["W", 0.8672, 0.5649, 0.0567], ["S", 0.5351, 0.2321, 0.9953], ["S", 0.5346, 0.2323, 0.1185], ["W", 0.035, 0.8985, 0.0567], ["S", 0.7013, 0.5654, 0.9945], ["S", 0.7005, 0.5655, 0.1182], ["W", 0.0342, 0.3982, 0.0564], ["S", 0.7005, 0.0656, 0.9949], ["S", 0.7007, 0.0645, 0.1186], ["N", 0.1004, 0.0618, 0.6776], ["O", 0.8493, 0.5447, 0.2177], ["Ta", 0.6641, 0.5198, 0.8244], ["O", 0.2893, 0.9345, 0.5225], ["O", 0.2215, 0.0548, 0.4357], ["O", 0.7904, 0.3759, 0.6819], ["N", 0.5237, 0.5528, 0.5042], ["O", 0.0228, 0.4977, 0.7433], ["Ta", 0.1908, 0.8074, 0.3325], ["O", 0.3331, 0.6414, 0.7729], ["O", 0.9035, 0.2059, 0.3888], ["O", 0.6101, 0.4044, 0.8784], ["O", 0.4661, 0.4882, 0.8001], ["O", 0.7833, 0.9727, 0.8824], ["Ta", 0.3274, 0.2333, 0.412], ["N", 0.0418, 0.3747, 0.6506], ["N", 0.7742, 0.5662, 0.3117], ["O", 0.7547, 0.2302, 0.7789], ["O", 0.2472, 0.5356, 0.5529], ["O", 0.159, 0.3888, 0.7954], ["O", 0.3063, 0.9585, 0.6665], ["Ta", 0.2516, 0.0556, 0.7134], ["Ta", 0.1402, 0.8802, 0.476], ["O", 0.9396, 0.836, 0.4348], ["Ta", 0.1235, 0.5479, 0.6003], ["O", 0.033, 0.9165, 0.5249], ["Ta", 0.5954, 0.2735, 0.6321], ["O", 0.7405, 0.3696, 0.4966], ["Ta", 0.3386, 0.9235, 0.5946], ["O", 0.3658, 0.5798, 0.4007], ["O", 0.5143, 0.8429, 0.7146], ["Ta", 0.7425, 0.8849, 0.2822], ["Ta", 0.7536, 0.3987, 0.2709], ["O", 0.4664, 0.0125, 0.7847], ["Ta", 0.8719, 0.9153, 0.4886], ["O", 0.1169, 0.739, 0.2541], ["Ta", 0.9411, 0.4942, 0.4774], ["Ta", 0.5276, 0.6931, 0.7707], ["O", 0.2474, 0.8436, 0.4062], ["Ta", 0.6657, 0.4811, 0.471], ["Ta", 0.5251, 0.1349, 0.3119], ["Ta", 0.8471, 0.9137, 0.8213], ["O", 0.1623, 0.7334, 0.6033], ["Ta", 0.6294, 0.0324, 0.7447], ["O", 0.861, 0.7619, 0.6378], ["O", 0.8936, 0.3462, 0.2726], ["O", 0.7642, 0.8366, 0.5504], ["O", 0.6775, 0.707, 0.8252], ["Ta", 0.7105, 0.6619, 0.5871], ["O", 0.7451, 0.8037, 0.3473], ["O", 0.1754, 0.2502, 0.3777], ["Ta", 0.522, 0.6733, 0.4484], ["N", 0.9627, 0.8522, 0.8519], ["O", 0.743, 0.2285, 0.5957], ["O", 0.784, 0.6168, 0.5277], ["Ta", 0.0449, 0.7669, 0.8144], ["N", 0.5731, 0.2456, 0.2514], ["O", 0.4029, 0.1198, 0.8833], ["O", 0.1887, 0.6377, 0.3491], ["O", 0.6321, 0.4073, 0.7602], ["O", 0.2216, 0.2341, 0.8865], ["N", 0.6375, 0.0337, 0.3157], ["N", 0.208, 0.8051, 0.8534], ["O", 0.8551, 0.8642, 0.7425], ["Ta", 0.1407, 0.2458, 0.6433], ["N", 0.446, 0.2457, 0.6836], ["O", 0.9553, 0.1103, 0.4792], ["O", 0.4174, 0.2033, 0.3555], ["O", 0.6322, 0.5932, 0.4116], ["O", 0.138, 0.8924, 0.7565], ["O", 0.5141, 0.6102, 0.6018], ["O", 0.6236, 0.1231, 0.6813], ["N", 0.3015, 0.2059, 0.7709], ["O", 0.7055, 0.2928, 0.3415], ["O", 0.9968, 0.0989, 0.8026], ["Ta", 0.9138, 0.7077, 0.2619], ["O", 0.6445, 0.4556, 0.6088], ["O", 0.4639, 0.1324, 0.5897], ["N", 0.0114, 0.7972, 0.334], ["Ta", 0.1805, 0.2393, 0.8153], ["N", 0.8669, 0.573, 0.8062], ["Ta", 0.0694, 0.2684, 0.4327], ["N", 0.8367, 0.8169, 0.2397], ["Ta", 0.3345, 0.428, 0.5357], ["N", 0.0756, 0.4498, 0.4432], ["N", 0.5375, 0.6039, 0.71], ["O", 0.6942, 0.8541, 0.6455], ["Ta", 0.235, 0.6504, 0.4246], ["N", 0.0936, 0.683, 0.4752], ["O", 0.5101, 0.8981, 0.8835], ["Ta", 0.8383, 0.2126, 0.6507], ["O", 0.3444, 0.961, 0.3009], ["O", 0.3961, 0.7421, 0.4713], ["Ta", 0.1941, 0.4988, 0.7285], ["O", 0.9755, 0.4776, 0.5541], ["Ta", 0.4929, 0.7444, 0.6457], ["N", 0.257, 0.3684, 0.7008], ["O", 0.696, 0.8478, 0.4512], ["O", 0.8132, 0.0742, 0.7095], ["O", 0.4916, 0.3147, 0.4543], ["O", 0.93, 0.1091, 0.6233], ["Ta", 0.8248, 0.6862, 0.3748], ["N", 0.245, 0.3223, 0.475], ["Ta", 0.393, 0.9563, 0.8537], ["N", 0.8372, 0.5511, 0.4247], ["O", 0.2841, 0.6184, 0.6654], ["N", 0.8969, 0.0848, 0.2824], ["Ta", 0.8225, 0.1867, 0.3219], ["N", 0.4615, 0.8554, 0.5977], ["Ta", 0.4391, 0.3871, 0.7272], ["Ta", 0.8227, 0.4126, 0.7554], ["O", 0.6629, 0.9072, 0.7912], ["N", 0.2682, 0.2877, 0.5892], ["Ta", 0.8801, 0.9277, 0.6739], ["N", 0.5574, 0.8007, 0.246], ["H", 0.1429, 0.694, 0.2274], ["H", 0.5175, 0.7111, 0.2246], ["H", 0.4893, 0.8375, 0.2472], ["H", 0.9979, 0.1119, 0.2741], ["H", 0.8232, 0.9759, 0.9167], ["H", 0.4852, 0.2167, 0.884], ["H", 0.277, 0.1908, 0.897], ["H", 0.6127, 0.932, 0.8851]]}, "definitions": "The barrier for holes is the channel's valence edge less the insulator's, and that for electrons is the insulator's conduction edge less the channel's. By our own rule, the glass's valence edge passes over one filled level for every 20 anions, which in oxides usually puts it 0.2 to 0.7 eV under the highest, and with nitrogen can put it further. Its conduction edge passes over up to as many empty levels that are spread over fewer than ten atoms.", "run_times": ["r²SCAN and HSE06 on the channel in our DFT code, 2 runs (3 to 12 atoms): 22 to 28 s each on 16 vCPUs (AMD EPYC, Intel Xeon).", "melt, quench and vibrations of the glass with PET-MAD, 6 runs (98 atoms): 1,614 to 2,679 s each on 4 vCPUs (AMD EPYC).", "r²SCAN relaxation of the glass in our DFT code, 6 runs (98 atoms): 198 to 735 s each on 16 vCPUs (AMD EPYC, Intel Xeon).", "levels of the glass in our DFT code, once with HSE06 and twice with dielectric-dependent PBE0, 6 runs (98 atoms): 195 to 745 s each on 16 vCPUs (AMD EPYC, Intel Xeon).", "melt and quench of the film with PET-MAD, 16 runs (123 atoms): 758 to 1,588 s each on 4 vCPUs (AMD EPYC, Intel Xeon).", "relaxation of the sheet on the film with PET-MAD and D3, 16 runs (159 atoms): 394 to 850 s each on 4 vCPUs (AMD EPYC).", "r²SCAN+rVV10 relaxation of the stack in our DFT code, 16 runs (159 atoms): 65 to 142 s each on 16 vCPUs (AMD EPYC, Intel Xeon)."]}